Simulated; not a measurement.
{"formula": "La8Ru2Rh3", "space_group": "C2/m", "property": "electric field gradients and quadrupole couplings", "method": {"name": "r²SCAN", "program": "dft", "known_error": "In our tests on 74 crystals, 83 quadrupole couplings of various elements lay typically 10% from the measured ones, and within 25% four times in five, though small ones can be far off."}, "notes": ["The gradients are for atoms at rest. Vzz is the tensor's principal value of largest size. A coupling is the size of eQVzz/h, for the isotope's tabulated quadrupole moment Q (Stone, IAEA, INDC(NDS)-0833, 2021). A site's number counts its element's sites in the structure's order."], "caution": "Some of these results are doubtful; see the notes after them.", "values": {"sites": {"La1": {"Vzz_1e21_V_per_m2": 5.85, "asymmetry": 0.47, "Vzz_axis": "at 24° to its shortest bond (to Ru)", "isotope": "139La", "quadrupole_coupling_size_MHz": 29.2, "highest_NQR_line_MHz": 6.1}, "La2": {"Vzz_1e21_V_per_m2": -3.48, "asymmetry": 0.85, "Vzz_axis": "towards a neighbouring Ru", "isotope": "139La", "quadrupole_coupling_size_MHz": 17.3, "highest_NQR_line_MHz": 3.42}, "La3": {"Vzz_1e21_V_per_m2": 8.23, "asymmetry": 0.48, "Vzz_axis": "towards a neighbouring Rh", "isotope": "139La", "quadrupole_coupling_size_MHz": 41.0, "highest_NQR_line_MHz": 8.57}, "Ru": {"Vzz_1e21_V_per_m2": -4.93, "asymmetry": 0.14, "isotope": "101Ru", "quadrupole_coupling_size_MHz": 54.8, "highest_NQR_line_MHz": 16.4}, "Rh1": {"Vzz_1e21_V_per_m2": 1.0, "asymmetry": 0.43}, "Rh2": {"Vzz_1e21_V_per_m2": -4.34, "asymmetry": 0.28}}}, "structure": {"cell": {"a": 14.463, "b": 8.345, "c": 6.924, "beta": 110.69}, "sites": [["La", "4i", 0.1235, 0, 0.7465], ["La", "4i", 0.3743, 0, 0.2805], ["La", "8j", 0.1279, 0.2447, 0.2593], ["Ru", "4i", 0.2629, 0, 0.5701], ["Rh", "2a", 0, 0, 0], ["Rh", "4h", 0, 0.2577, 0.5]], "relaxed_in": "r²SCAN", "starting_structure": "a calculated one from the Alexandria database"}, "ground_state": {"method": "r²SCAN", "program": "dft", "energy_above_hull_meV_per_atom": 52, "magnetic_order": "none"}, "notes_on_the_results": {"notes": ["At Ru, Rh1 and Rh2, a coarser mesh of k-points may change the gradient by up to a quarter, or by 0.04 × 10²¹ V/m² where it is small.", "Where the asymmetry is near 1, Vzz's sign and axis say little."]}, "run_times": {"this_property": ["r²SCAN single point with electric field gradients, 2 runs (13 atoms): 18 s (216 k-points) and 37 s (512 k-points) on 16 vCPUs (AMD EPYC)."]}}